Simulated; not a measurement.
{"formula": "NdRe4Si2", "space_group": "Pnnm", "property": "orbital make-up of the electronic states", "method": {"name": "r²SCAN, with Löwdin's projections of the states", "program": "our DFT code", "known_error": "In our tests on 61 crystals, our DFT code and VASP agreed within 0.05 eV on a centre and 1 point on a share nine times in ten, but another choice of orbitals often changes a share by 10 to 60% of itself, and typically moves a centre by 0.1 eV, or by 0.3 for an early metal's d and 0.7 for a metal's p."}, "notes": ["Our DFT code projects the states on free atoms' orbitals, made orthogonal by Löwdin's method, and our own script averages over energy, so counts and shares are approximate.", "A shell's centre is the mean energy of the middle 80% of its filled states, over all its element's atoms, and its marks are the means around their 10% and 90% points. Its count includes its share of the bonds, so a formally empty shell has one too.", "Energies are from the Fermi level, and states are counted down to −12 eV, or −17 for Nd 5d and Si 3p. A shell may have gaps between its marks, so its centre is a mean and needn't be a level. Weight in a distant band can pull a mark far out, and the centre too.", "Densities of states are of both spins, and are converged to about 5%, except beside narrow peaks and in dips. Those at the Fermi level are averaged over about 0.1 eV, so beside a steep edge they take in its tail.", "The rest of the states lies in shells that aren't named, such as most elements' outer s, or in no orbital, as between the atoms. Most metals' empty p shells aren't projected on, so their neighbours' counts and shares take in part of that weight.", "The d shell of Nd is wide enough to take in part of the neighbours' states, so its weight in the filled states and at the Fermi level can be too high.", "These states are calculated without spin–orbit coupling, which would split Re 5d.", "The remaining notes are on the crystal's structure and ground state.", "Nd is calculated as trivalent, with its 4f electrons held in the core, so their moment and levels are left out. Its PAW file is pslibrary's, regenerated with an added f projector that was set by agreement with VASP.", "The ground state's values with spin–orbit coupling are our DFT code's without it, plus the changes that VASP finds in r²SCAN, since our DFT code can't add it with our PAW files that hold 4f electrons in the core."], "structure": {"cell": {"a": 7.265, "b": 15.501, "c": 4.168}, "sites": [["Nd", "4g", 0.0816, 0.1179, 0], ["Re", "4g", 0.0637, 0.581, 0], ["Re", "4g", 0.2315, 0.3198, 0], ["Re", "4g", 0.3645, 0.9474, 0], ["Re", "4g", 0.4942, 0.207, 0], ["Si", "4g", 0.2026, 0.7261, 0], ["Si", "4g", 0.325, 0.4746, 0]], "relaxed_in": "r²SCAN", "starting_structure": "a calculated one from the Materials Project"}, "values": {"filled_shells": {"Nd 5d": {"electrons_per_atom": 2.3, "centre_eV": -2.56, "lower_mark_eV": -7.3, "upper_mark_eV": -0.6}, "Re 5d": {"electrons_per_atom": 6.0, "centre_eV": -2.91, "lower_mark_eV": -5.6, "upper_mark_eV": -0.7}, "Si 3p": {"electrons_per_atom": 2.9, "centre_eV": -3.63, "lower_mark_eV": -6.3, "upper_mark_eV": -1.1}}, "states_at_the_fermi_level_per_eV_per_atom": 0.4, "mean_states_per_eV_per_atom_in_ranges_from_the_fermi_level": {"−1.5 to 0 eV": 0.82, "−0.3 to 0 eV": 0.52, "0 to 0.3 eV": 0.36, "0 to 1.5 eV": 0.32}, "shares_at_the_fermi_level_percent": {"Re 5d": 75, "Nd 5d": 8, "Si 3p": 7, "the rest": 10}, "states_at_the_fermi_level_per_eV_per_atom_of_its_element": {"Nd 5d": 0.22, "Re 5d": 0.52, "Si 3p": 0.1}}, "ground_state": {"method": "r²SCAN", "program": "our DFT code", "energy_above_hull_meV_per_atom": 0, "magnetic_order_without_4f_moments": "none"}, "notes_on_the_results": {"notes": ["Within 1.5 eV of the Fermi level the density of states, per eV and atom and averaged over about 0.1 eV, is highest (1.18) at −1.30 eV. Within 1.5 eV of the Fermi level it is lowest (0.27) at +1.40 eV."]}, "run_times": {"this_property": ["Our DFT code, r²SCAN single point with density of states (28 atoms, 135 k-points, 720-point k-mesh for the density of states): 90 s on 16 vCPUs (AMD EPYC)."]}}